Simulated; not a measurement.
{"formula": "RbCuF5", "space_group": "P4/mmm", "property": "orbital make-up of the electronic states", "method": {"name": "r²SCAN, with Löwdin's projections of the states", "program": "our DFT code", "known_error": "In our tests on 61 crystals, our DFT code and VASP agreed within 0.05 eV on a centre and 1 point on a share nine times in ten, but another choice of orbitals often changes a share by 10 to 60% of itself, and typically moves a centre by 0.1 eV, or by 0.3 for an early metal's d and 0.7 for a metal's p."}, "notes": ["Our DFT code projects the states on free atoms' orbitals, made orthogonal by Löwdin's method, and our own script averages over energy, so counts and shares are approximate.", "A shell's centre is the mean energy of the middle 80% of its filled states, over all its element's atoms, and its marks are the means around their 10% and 90% points. Its count includes its share of the bonds, so a formally empty shell has one too.", "What a shell has below the lowest energy that is counted, as in the 2s bands of N, O and F, is left out, so its count can be short.", "Energies are from the valence-band top, and states are counted down to −12 eV, or −17 for Rb 4p. A shell may have gaps between its marks, so its centre is a mean and needn't be a level. Weight in a distant band can pull a mark far out, and the centre too.", "The shares of the highest filled and the lowest empty state are means over any states that are degenerate with them. Those within 0.3 eV can differ, since a flatter band nearby can outweigh that state.", "The rest of the states lies in shells that aren't named, such as most elements' outer s, or in no orbital, as between the atoms. Most metals' empty p shells aren't projected on, so their neighbours' counts and shares take in part of that weight.", "These states are calculated without spin–orbit coupling, which would split Rb 4p.", "The remaining notes are on the crystal's structure and ground state.", "r²SCAN can choose the wrong magnetic order, or give one to a crystal that really has none."], "caution": "The crystal's structure or ground state is in some doubt; see the notes after the results.", "structure": {"cell": {"a": 5.45, "c": 3.869}, "sites": [["Rb", "1a", 0, 0, 0], ["Cu", "1d", 0.5, 0.5, 0.5], ["F", "1c", 0.5, 0.5, 0], ["F", "4k", 0.2718, 0.2718, 0.5]], "relaxed_in": "r²SCAN", "starting_structure": "a calculated one from the Alexandria database"}, "values": {"filled_shells": {"Rb 4p": {"electrons_per_atom": 6.0, "centre_eV": -6.61, "lower_mark_eV": -6.9, "upper_mark_eV": -5.9}, "Cu 3d": {"electrons_per_atom": 8.5, "centre_eV": -4.02, "lower_mark_eV": -5.4, "upper_mark_eV": -1.0}, "F 2p": {"electrons_per_atom": 5.6, "centre_eV": -1.75, "lower_mark_eV": -4.7, "upper_mark_eV": -0.5}}, "shares_within_0.3_eV_of_the_valence_band_top_percent": {"F 2p": 87, "Cu 3d": 12, "the rest": 1}, "shares_within_0.3_eV_of_the_conduction_band_bottom_percent": {"F 2p": 53, "Cu 3d": 44, "the rest": 3}, "shares_of_the_highest_filled_state_percent": {"F 2p": 68, "Cu 3d": 29, "the rest": 3}, "shares_of_the_lowest_empty_state_percent": {"F 2p": 49, "Cu 3d": 48, "the rest": 3}}, "ground_state": {"method": "r²SCAN", "program": "our DFT code", "energy_above_hull_meV_per_atom": 21, "magnetic_order": "antiferromagnetic"}, "notes_on_the_results": {"notes": ["The highest energy at which Rb 4p holds most of the states is −6.37 eV, and the next band begins 0.50 eV above that.", "The remaining notes are on the crystal's structure and ground state.", "Without a U, the gap in r²SCAN of a compound with moments on an open d shell can be several times too narrow."]}, "run_times": {"this_property": ["Our DFT code, r²SCAN single point with density of states (14 atoms, 6×6×6 k-mesh, 10×10×10 k-mesh for the density of states, spin-polarised): 10 s on 16 vCPUs (AMD EPYC)."]}}